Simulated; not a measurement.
{"formula": "RbLiGa2H8", "space_group": "R-3", "property": "refractive index and optical absorption", "method": {"name": "r²SCAN by independent particles, moved to HSE06's gap, without excitons, local fields, phonons or spin–orbit coupling", "program": "dft", "known_error": "In our tests on 54 crystals with direct gaps over 1.2 eV, it missed the refractive index measured below the gap by 3% on average, while Abbe numbers were about a quarter too high, and absorption near the edge was often only half the measured."}, "notes": ["The onsets share the error of HSE06's gap. In our tests on 19 crystals other than halides to which it gave over 6 eV, HSE06 missed the measured gap, mostly an edge of absorption, by 0.65 eV on average, and was usually too narrow.", "Coordinates of k are in the reciprocal axes of the conventional cell.", "The remaining notes are on the crystal's structure and ground state.", "The gap in r²SCAN is typically 20 to 30% too narrow, by our tests."], "values": {"refractive_index_at_long_wavelengths": 1.68, "electronic_permittivity": 2.81, "refractive_index_at_589_nm": 1.71, "refractive_index_at_589_nm_by_polarisation": {"across c": 1.71, "along c": 1.7}, "birefringence_at_long_wavelengths": 0.009, "birefringence_at_589_nm": 0.009, "abbe_number": 31, "onset_of_direct_absorption_at_1_per_μm_eV": 6.47, "onset_above_band_gap_eV": 0.28, "onset_of_direct_absorption_at_10_per_μm_eV": 6.57, "direct_absorption_at_589_nm_per_μm": 0, "efficiency_of_an_ideal_solar_cell_0.5_μm_thick_by_direct_absorption_percent": 0.0}, "structure": {"cell": {"a": 4.967, "c": 23.315}, "sites": [["Rb", "3a", 0, 0, 0], ["Li", "3b", 0, 0, 0.5], ["Ga", "6c", 0, 0, 0.238], ["H", "6c", 0, 0, 0.3066], ["H", "18f", 0.0148, 0.3782, 0.8851]], "relaxed_in": "r²SCAN", "starting_structure": "a calculated one from the Alexandria database"}, "ground_state": {"method": "r²SCAN", "program": "dft", "energy_above_hull_meV_per_atom": 10, "magnetic_order": "none"}, "notes_on_the_results": {"notes": ["Every transition is moved up by 0.67 eV, which makes the least direct gap 6.45 eV, as in HSE06. The band gap in HSE06 is 6.19 eV, and without phonons nothing is absorbed between the two.", "The transition across r²SCAN's least direct gap, at a point near k = (0, 0.38, 1), is weak: its Kane energy 2|p|²/m is 0.22 eV, as a mean over polarisations (0.19 across c and 0.28 along c). The first transition at that point whose mean Kane energy is 1 eV or more lies 0.63 eV higher.", "The polarisations' onsets lie close together: their spread, from where one reaches 1 per μm to where all do, is 0.04 eV.", "Up to 13 eV, the mean ε₂, smoothed by 0.1 eV, has a peak of 8.6 at 7.6 eV."]}, "run_times": {"this_property": ["HSE06 single point with band energies (12 atoms, 32 k-points, bands at 2 k-points): 7 s on 16 vCPUs (Intel Xeon).", "r²SCAN single point with independent-particle optics (12 atoms, 108 k-points, 62 bands, k·p interpolation between the k-points): 46 s on 4 vCPUs (AMD EPYC).", "r²SCAN single point with independent-particle optics (12 atoms, 108 k-points, 1 k-point for the optics, 26 empty bands): 13 s on 4 vCPUs (AMD EPYC).", "Together these used 5.8 vCPU-minutes."]}}